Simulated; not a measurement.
{"formula": "In5Ga3", "space_group": "Cmmm", "property": "relaxed structure and formation energy", "method": {"name": "r²SCAN", "program": "dft", "known_error": "On alloys and other crystals with few anions or none in our tests, it missed measured formation enthalpies by 0.05 eV per atom and volumes by 1.5% on average. Its competing phases and elements may have used any of our builds. Put on one zero, their energies agreed within 0.13 meV per atom in nine of ten, but about one magnetic run in fifty ended in another state."}, "notes": ["A learned potential took the relaxation's first steps, and DFT finished it. No distortion of lower symmetry was looked for, except any that an order of spins or orbitals brings, so the crystal may be unstable against one.", "The hull is built from a list of measured and predicted phases of these elements, in the same method. Most of those were relaxed by a learned potential and then loosely by DFT, which in a few left the potential's cell as it was.", "The states at the Fermi level are averaged over about 0.1 eV.", "A label such as In1 counts that element's sites, in the structure's order.", "The formation energy is relative to tetragonal In and α-Ga.", "Our list of phases has no other structure of this formula, so none was compared."], "structure": {"cell": {"a": 4.338, "b": 4.711, "c": 18.147}, "sites": [["In", "2a", 0, 0, 0], ["In", "4k", 0, 0, 0.2821], ["In", "4l", 0, 0.5, 0.1413], ["Ga", "2d", 0, 0, 0.5], ["Ga", "4l", 0, 0.5, 0.403]], "relaxed_in": "r²SCAN", "before_relaxation": {"source": "a calculated one from the Alexandria database", "space_group": "Cmmm", "cell": {"a": 4.426, "b": 4.946, "c": 17.605}, "sites": [["In", "2a", 0, 0, 0], ["In", "4k", 0, 0, 0.2829], ["In", "4l", 0, 0.5, 0.1418], ["Ga", "2d", 0, 0, 0.5], ["Ga", "4l", 0, 0.5, 0.4035]]}}, "values": {"formation_energy_eV_per_atom": 0.066, "energy_above_hull_meV_per_atom": 78, "cohesive_energy_eV_per_atom": 2.5, "band_gap_eV": 0.0, "states_at_fermi_level_per_eV_per_atom": 0.41, "unenhanced_sommerfeld_coefficient_mJ_per_K2_per_mol_of_atoms": 0.97, "density_g_per_cm3": 7.01, "volume_Å3_per_atom": 23.18, "magnetic_order": "none", "dimensions_of_bonding": 3, "is_polar": false, "nearest_neighbours_Å": {"Ga–Ga": 2.79, "In–Ga": 3.09, "In–In": 3.2}, "neighbours": {"In1": "12 In (4 at 3.20, 4 at 3.36 and 4 at 3.48 Å) [cuboctahedron]", "In2": "4 Ga (2 at 3.09 and 2 at 3.22 Å) and 8 In (4 at 3.20, 2 at 3.35 and 2 at 3.48 Å)", "In3": "12 In at 3.20 to 3.48 Å [cuboctahedron]", "Ga1": "12 Ga (4 at 2.79, 4 at 2.94 and 4 at 3.20 Å) [distorted cuboctahedron]", "Ga2": "8 Ga (2 at 2.79, 2 at 2.94 and 4 at 3.20 Å) and 4 In (2 at 3.09 and 2 at 3.22 Å)"}, "lowest_mixture_of_other_formulas": [{"formula": "In", "space_group": "Cmce", "share_of_atoms": 0.625, "formation_energy_eV_per_atom": -0.019, "lies_below_the_elements_reference": true, "structure_is_by_analogy": true}, {"formula": "Ga", "share_of_atoms": 0.375}], "energy_above_that_mixture_meV_per_atom": 78}, "notes_on_the_results": {"notes": ["No moments survive from a start with parallel spins."]}, "run_times": {"relaxation_and_ground_state": ["The learned potential PET-MAD, first guess at the structure, which DFT may not use (8 atoms): 14 s on 4 vCPUs (Intel Xeon).", "r²SCAN single point, 3 runs (8 atoms): from 9 s (192 k-points, light settings) to 16 s (192 k-points, spin-polarised, light settings) on 4 vCPUs (AMD EPYC), summing to 38 s.", "r²SCAN relaxation, 3 runs (8 atoms): from 7 s (256 k-points, 4 steps) to 31 s (484 k-points, 14 steps) on 16 vCPUs (AMD EPYC), summing to 51 s.", "r²SCAN single point with band energies (8 atoms, 288 k-points, bands at 238 k-points): 10 s on 16 vCPUs (AMD EPYC).", "Together these used 20 vCPU-minutes."]}}